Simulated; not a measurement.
{"formula": "La3Pd2Zn4", "space_group": "C2/m", "property": "relaxed structure and formation energy", "method": {"name": "r²SCAN", "program": "dft", "known_error": "On alloys and other crystals with few anions or none in our tests, it missed measured formation enthalpies by 0.05 eV per atom and volumes by 1.5% on average. Its competing phases and elements may have used any of our builds. Put on one zero, their energies agreed within 0.13 meV per atom in nine of ten, but about one magnetic run in fifty ended in another state."}, "notes": ["A learned potential took the relaxation's first steps, and DFT finished it. No distortion of lower symmetry was looked for, except any that an order of spins or orbitals brings, so the crystal may be unstable against one.", "The hull is built from a list of measured and predicted phases of these elements, in the same method. Most of those were relaxed by a learned potential and then loosely by DFT, which in a few left the potential's cell as it was.", "In our tests the cohesive energies of 22 transition metals missed by 0.4 eV per atom on average, and a compound carries its elements' errors in proportion.", "The states at the Fermi level are averaged over about 0.1 eV.", "A label such as La1 counts that element's sites, in the structure's order.", "The formation energy is relative to double hcp La, fcc Pd (ferromagnetic in r²SCAN, unlike the real metal; the moments lower that metal by about 10 meV per Pd atom) and hcp Zn.", "Our list of phases has no other structure of this formula, so none was compared."], "values": {"formation_energy_eV_per_atom": -0.591, "energy_above_hull_meV_per_atom": 24, "cohesive_energy_eV_per_atom": 3.47, "band_gap_eV": 0.0, "states_at_fermi_level_per_eV_per_atom": 0.68, "unenhanced_sommerfeld_coefficient_mJ_per_K2_per_mol_of_atoms": 1.61, "density_g_per_cm3": 7.29, "volume_Å3_per_atom": 22.56, "magnetic_order": "none", "dimensions_of_bonding": 3, "is_polar": false, "nearest_neighbours_Å": {"Zn–Zn": 2.57, "Pd–Zn": 2.61, "La–Pd": 3.17}, "neighbours": {"La1": "4 Pd at 3.17 Å, 8 Zn (2 at 3.17, 4 at 3.26 and 2 at 3.27 Å) and 2 La at 3.81 Å", "La2": "4 Pd (1 at 3.18, 2 at 3.20 and 1 at 3.40 Å), 8 Zn at 3.23 to 3.30 Å and 2 La at 3.81 and 3.95 Å", "Pd": "3 Zn (2 at 2.61 and 1 at 2.64 Å) and 6 La at 3.17 to 3.40 Å", "Zn1": "1 Zn at 2.58 Å, 2 Pd at 2.61 Å and 6 La at 3.17 to 3.27 Å", "Zn2": "2 Zn at 2.57 Å, 1 Pd at 2.64 Å and 6 La at 3.24 to 3.30 Å"}, "lowest_mixture_of_other_formulas": [{"formula": "LaPdZn", "space_group": "Pnma", "share_of_atoms": 0.667, "formation_energy_eV_per_atom": -0.723, "structure_is_from": "the Materials Project"}, {"formula": "LaZn2", "space_group": "Imma", "share_of_atoms": 0.333, "formation_energy_eV_per_atom": -0.4, "structure_is_from": "the Materials Project"}], "energy_above_that_mixture_meV_per_atom": 24}, "structure": {"cell": {"a": 11.147, "b": 4.459, "c": 8.696, "beta": 109.99}, "sites": [["La", "2a", 0, 0, 0], ["La", "4i", 0.3241, 0, 0.3414], ["Pd", "4i", 0.3939, 0, 0.7278], ["Zn", "4i", 0.0425, 0, 0.3797], ["Zn", "4i", 0.2756, 0, 0.9447]], "relaxed_in": "r²SCAN", "before_relaxation": {"source": "a calculated one from the Alexandria database", "space_group": "C2/m", "cell": {"a": 11.101, "b": 4.53, "c": 8.75, "beta": 111.88}, "sites": [["La", "2a", 0, 0, 0], ["La", "4i", 0.3237, 0, 0.3439], ["Pd", "4i", 0.396, 0, 0.7296], ["Zn", "4i", 0.0403, 0, 0.3777], ["Zn", "4i", 0.2771, 0, 0.9454]]}}, "notes_on_the_results": {"notes": ["The relaxed crystal is itself among the listed phases, one from Alexandria.", "No lower state came from starting with parallel or opposed spins."]}, "run_times": {"relaxation_and_ground_state": ["The learned potential PET-MAD, first guess at the structure, which DFT may not use (9 atoms): 9 s on 4 vCPUs (AMD EPYC).", "r²SCAN single point, 3 runs (9 atoms): from 11 s (192 k-points, light settings) to 19 s (180 k-points, light settings) on 4 vCPUs (AMD EPYC), summing to 42 s.", "r²SCAN single point, 10 runs: from 9 s (9 atoms, 180 k-points, spin-polarised, light settings) to 27 s (18 atoms, 96 k-points, spin-polarised, light settings) on 16 vCPUs (AMD EPYC), summing to 2.4 min.", "r²SCAN relaxation (9 atoms, 240 k-points, 5 steps): 14 s on 16 vCPUs (AMD EPYC).", "r²SCAN single point with band energies (9 atoms, 240 k-points, bands at 264 k-points): 17 s on 16 vCPUs (AMD EPYC).", "Together these used 50 vCPU-minutes."]}}